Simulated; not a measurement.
{"formula": "Ca3Ni7B2", "space_group": "R-3m", "property": "phonon spectrum", "method": {"name": "harmonic phonons by finite displacements in r²SCAN", "program": "The DFT code for the forces and phonopy 4.13 for the interpolation, with our own scripts for the force constants and sums", "known_error": "In our tests on crystals that r²SCAN makes metals without moments, the entropy at 298 K was typically 2% from the measured one and at worst 13% too low (13 crystals), the highest optical frequency at Γ, without any longitudinal shift, typically 4% and at worst 14% (14), and the zone's boundary wasn't tested."}, "notes": ["The force constants are from frozen waves at 8 distinct wavevectors, on a superlattice that is at least 18 Å across.", "The electrons are smeared by 0.15 eV, which weakens any anomaly that comes from the Fermi surface.", "The sums over the modes are given whether or not the crystal survives to each temperature, and leave out anharmonicity, thermal expansion and the electrons' part.", "The k-points can move a metal's low modes far: in our tests a denser mesh raised one by half in one metal, and made a large imaginary one real in another.", "An instability that the Fermi surface causes between the calculated wavevectors could be missed, as could a weak one to a uniform strain.", "The Debye temperature is that of a Debye spectrum with the same mean frequency, and can lie far from the usual one, which rests on the sound waves.", "The dispersion's lines are in the reciprocal axes of the conventional cell, and run from Γ up to the wave that doubles the primitive cell. A point with * is interpolated, which is least sure for the lowest branches, and can make a real mode imaginary.", "Wavevectors q are in the reciprocal axes of the conventional cell."], "caution": "Some of these results are doubtful; see the notes after them.", "values": {"has_imaginary_modes": false, "highest_frequency_cm-1": 620, "optical_frequencies_at_gamma_cm-1": [113, 113, 145, 145, 165, 171, 171, 180, 180, 182, 184, 184, 191, 191, 200, 200, 204, 222, 222, 225, 232, 239, 239, 243, 243, 261, 293, 502, 502, 547, 547, 600, 618], "frequencies_at_zone_boundary_cm-1": {"q = (0, 0, 3/2)": [56, 56, 81, 81, 114, 148, 159, 159, 164, 166, 166, 182, 185, 185, 185, 185, 191, 199, 199, 200, 220, 220, 229, 230, 230, 244, 250, 250, 261, 297, 501, 501, 548, 548, 600, 620], "q = (1/2, 0, 1/2)": [105, 106, 107, 118, 140, 142, 145, 150, 152, 164, 166, 171, 174, 175, 176, 183, 194, 203, 205, 209, 211, 216, 223, 229, 236, 238, 242, 256, 267, 270, 494, 519, 541, 549, 599, 603], "q = (0, 1/2, 1)": [108, 108, 117, 129, 131, 138, 142, 143, 149, 159, 167, 168, 172, 177, 186, 188, 196, 199, 203, 203, 207, 216, 224, 231, 233, 233, 247, 257, 266, 272, 492, 518, 540, 551, 599, 602]}, "dispersion_cm-1": {"(ζ, 0, 0)": {"ζ = 0": [0, 0, 0, 113, 113, 145, 145, 165, 171, 171, 180, 180, 182, 184, 184, 191, 191, 200, 200, 204, 222, 222, 225, 232, 239, 239, 243, 243, 261, 293, 502, 502, 547, 547, 601, 618], "ζ = 3/4": [69, 79, 106, 108, 126, 143, 149, 162, 163, 167, 167, 177, 177, 179, 184, 188, 195, 196, 198, 198, 212, 222, 223, 231, 234, 241, 247, 252, 265, 286, 496, 510, 545, 549, 598, 613], "ζ = 3/2": [108, 108, 117, 129, 131, 138, 142, 143, 149, 159, 167, 168, 172, 177, 186, 188, 196, 199, 203, 203, 207, 216, 224, 231, 233, 233, 247, 257, 266, 272, 492, 518, 540, 551, 599, 602]}, "(ζ, ζ, 0)": {"ζ = 0": [0, 0, 0, 113, 113, 145, 145, 165, 171, 171, 180, 180, 182, 184, 184, 191, 191, 200, 200, 204, 222, 222, 225, 232, 239, 239, 243, 243, 261, 293, 502, 502, 547, 547, 601, 618], "ζ = 1/3*": [107, 118, 122, 130, 134, 139, 148, 149, 155, 157, 162, 163, 176, 177, 177, 179, 191, 196, 200, 203, 212, 223, 230, 230, 231, 231, 247, 262, 262, 265, 486, 531, 531, 551, 599, 600], "ζ = 1/2": [108, 108, 117, 129, 131, 138, 142, 143, 149, 159, 167, 168, 172, 177, 186, 188, 196, 199, 203, 203, 207, 216, 224, 231, 233, 233, 247, 257, 266, 272, 492, 518, 540, 551, 599, 602]}, "(0, 0, ζ)": {"ζ = 0": [0, 0, 0, 113, 113, 145, 145, 165, 171, 171, 180, 180, 182, 184, 184, 191, 191, 200, 200, 204, 222, 222, 225, 232, 239, 239, 243, 243, 261, 293, 502, 502, 547, 547, 601, 618], "ζ = 3/4*": [33, 33, 71, 99, 99, 153, 153, 156, 168, 168, 182, 182, 182, 185, 185, 187, 191, 200, 200, 202, 221, 221, 225, 233, 233, 233, 248, 248, 264, 295, 501, 501, 547, 547, 600, 619], "ζ = 3/2": [56, 56, 81, 81, 114, 148, 159, 159, 164, 166, 166, 182, 185, 185, 185, 185, 191, 199, 199, 200, 220, 220, 229, 230, 230, 244, 250, 250, 261, 297, 501, 501, 548, 548, 600, 620]}}, "density_of_states": {"bin_width_cm-1": 40, "percent_of_modes": [0, 2, 7, 15, 28, 20, 10, 1, 0, 0, 0, 0, 5, 6, 2, 3]}, "mean_frequency_cm-1": 246, "mean_frequency_by_element_cm-1": {"Ca": 191, "Ni": 191, "B": 523}, "debye_temperature_of_the_mean_frequency_K": 472, "widest_gap_cm-1": 189, "branch_groups": [{"branches": 30, "range_cm-1": [0, 297], "kinetic_energy_percent": {"Ni": 69, "Ca": 30}}, {"branches": 4, "range_cm-1": [486, 552], "kinetic_energy_percent": {"B": 93}}, {"branches": 2, "range_cm-1": [597, 620], "kinetic_energy_percent": {"B": 92}}], "zero_point_energy_meV_per_atom": 45.8, "vibrational_free_energy_meV_per_atom": {"50 K": 46, "100 K": 44, "200 K": 31, "298 K": 8, "600 K": -101, "1000 K": -303}, "vibrational_entropy_J_per_K_mol_atoms": {"50 K": 1.3, "100 K": 6.7, "200 K": 17.7, "298 K": 25.9, "600 K": 42.1, "1000 K": 54.5}, "isochoric_heat_capacity_J_per_K_mol_atoms": {"50 K": 3.9, "100 K": 12.1, "200 K": 19.1, "298 K": 21.8, "600 K": 24.0, "1000 K": 24.6}, "isochoric_specific_heat_at_298_K_J_per_g_K": 0.472, "mean_on_site_force_constant_N_per_m": {"Ca": 94, "Ni": 143, "B": 182}, "rms_displacement_along_one_axis_at_298_K_Å": {"Ca": 0.088, "Ni": 0.074, "B": 0.079}, "rms_displacement_along_one_axis_at_0_K_Å": {"Ca": 0.05, "Ni": 0.041, "B": 0.059}, "rms_displacement_by_axis_at_298_K_Å": {"Ca": {"c": 0.085, "perpendicular to c": 0.09}, "Ni": {"c": 0.074, "perpendicular to c": 0.074}, "B": {"c": 0.078, "perpendicular to c": 0.08}}}, "structure": {"cell": {"a": 5.101, "c": 21.094}, "sites": [["Ca", "3a", 0, 0, 0], ["Ca", "6c", 0, 0, 0.1451], ["Ni", "3b", 0, 0, 0.5], ["Ni", "18h", 0.1624, 0.8376, 0.3979], ["B", "6c", 0, 0, 0.3304]], "relaxed_in": "r²SCAN", "starting_structure": "a measured one from the Crystallography Open Database"}, "ground_state": {"method": "r²SCAN", "program": "dft", "energy_above_hull_meV_per_atom": 0, "magnetic_order": "none"}, "notes_on_the_results": {"notes": ["The zone's boundary is listed only where a wave doubles the cell. The softest mode there has 82% of its kinetic energy on Ni and 13% on Ca, and moves the atoms mostly perpendicular to c. Ca moves furthest.", "It's calculated as a metal, without LO–TO splitting, so if the real crystal has a gap, the top of each band of modes may be too low."]}, "run_times": {"this_property": ["r²SCAN single point, 83 runs: from 11 s (12 atoms, 864 k-points) to 7.5 min (48 atoms, 216 k-points) on 16 vCPUs (AMD EPYC), summing to 4.3 h.", "phonopy, phonon spectrum and thermal properties from given force constants (12 atoms): 2 s on 4 vCPUs (AMD EPYC).", "phonopy, phonon density of states from given force constants (12 atoms): 1 s on 4 vCPUs (AMD EPYC).", "phonopy, phonon dispersion from given force constants (12 atoms): 1 s on 4 vCPUs (AMD EPYC).", "Together these used 69 vCPU-hours."]}}